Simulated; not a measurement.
{"material": "amorphous Al₇₄Hf₂₆ oxide", "family": "amorphous high-κ oxides", "design": {"base": "Al", "second": "Hf", "second_percent": 26, "third": null, "third_percent": 0, "fourth": null, "fourth_percent": 0, "nitrogen": 0}, "nominal_atomic_percent": {"Al": 28.14, "Hf": 9.89, "O": 61.98}, "method": "One cell of this glass, which learned potentials quenched from the melt and DFT then relaxed. One cell's values scatter about the glass's. Springs kept the hot anions from pairing. So fast a quench leaves more disorder than a real glass has, and the composition may really crystallise or unmix. VASP then calculated the cells in r²SCAN+rVV10 at one k-point, without spin. A cell counts as relaxed if no force is over 0.15 eV/Å. A learned potential proposes how the ions follow a strain or a field, and directions in which it slides are pinned. That can leave one cell's modulus a fifth too high. The moduli are Voigt's averages, an upper bound. Neighbours are counted within 1.32 times the cation's usual distance to its three nearest anions, and their means are over the cations. The mean bond length averages each kind of bond's median. The formation energy is from the elements' crystals and molecules, whose runs had their own cutoff and k-meshes, with no correction. The electrons' responses are plain r²SCAN's. The spectrum is of independent electrons on a finer mesh, with the empty bands raised by HSE06's shift. Tauc's line is fitted where α is 30,000 to 200,000 per cm, and no gap is given where it ends well below the cells' lowest transitions. The index is at 633 nm, from ε∞ in a finite field, with that spectrum's dispersion.", "check_against_measurements": {"summary": "Against measurements on dense films and bulk glasses of oxides and oxynitrides, this method's mean error, and its root-mean-square error in a change, were: density 1% low and 5% (45 cases); Young's modulus 18% low and 21% (29 cases); index 1% high and 3% (34 cases); dielectric constant κ 3% low and 37% (76 cases); Tauc gap 13% low and 23% (31 cases, and 1 with no value). Over amorphous materials of all sorts, they were 1% high and 2% for 50 bond lengths, and 1% high and 13% for 53 coordination numbers. No formation energy or thermal conductivity was compared.", "properties": {"density": {"bar": "met", "least_change_taken_as_resolved": "12%"}, "Young's modulus": {"bar": "missed, with an error in a change of 21% (23% among films), against a bar of 11% and 64% for predicting no change", "least_change_taken_as_resolved": "26%"}, "refractive index": {"bar": "missed, with an error in a change of 4.1% among films, against a bar of 3.5% and 19% for predicting no change", "least_change_taken_as_resolved": "7%"}, "dielectric constant κ": {"bar": "missed, with an error in a change of 37% (45% among films), against a bar of 15% and 90% for predicting no change", "least_change_taken_as_resolved": "57%"}, "Tauc gap": {"bar": "missed, with an error in a change of 23%, against a bar of 9% and 39% for predicting no change", "least_change_taken_as_resolved": "26%"}, "mean bond length": {"bar": "missed, with an error in a change of 2.7% among films, against a bar of 2% and 22% for predicting no change", "least_change_taken_as_resolved": "4%"}, "mean coordination number": {"bar": "missed, with an error in a change of 13% (15% among films), against a bar of 10% and 69% for predicting no change", "least_change_taken_as_resolved": "17%"}}}, "atoms_in_the_cell": {"Al": 28, "Hf": 10, "O": 62}, "density_g_per_cm3": 5.156, "youngs_modulus_gpa": 146.326, "mean_coordination": 5.132, "mean_bond_length_angstrom": 1.903, "formation_energy_ev_per_atom": -3.357, "static_dielectric_constant": 10.277, "refractive_index": 1.797, "tauc_gap_ev": 5.814, "bulk_modulus_gpa": 130.177, "shear_modulus_gpa": 55.737, "electronic_dielectric_constant": 3.165, "hse06_gap_between_levels_at_gamma_ev": 5.676, "failures": [], "structure_from_the_learned_potential": {"cubic_cell_side_angstrom": 10.449, "positions_angstrom": {"Al": [[5.916, 1.512, 8.44], [5.225, 6.93, 3.948], [8.274, 7.196, 3.349], [6.754, 4.419, 2.571], [9.071, 9.83, 2.258], [1.092, 3.808, 4.107], [0.197, 7.713, 0.047], [3.4, 7.53, 1.308], [2.742, 0.678, 8.178], [8.454, 5.565, 0.704], [3.853, 4.502, 2.693], [6.958, 8.231, 5.98], [3.848, 2.708, 6.254], [6.118, 8.796, 1.742], [5.582, 4.38, 7.23], [1.451, 2.003, 2.485], [10.273, 6.434, 5.502], [3.935, 8.492, 6.589], [3.116, 2.708, 0.121], [4.912, 10.4, 0.027], [8.183, 1.724, 3.677], [0.287, 0.223, 10.21], [9.687, 9.725, 5.108], [2.282, 0.769, 5.059], [8.816, 6.854, 8.134], [6.477, 0.201, 5.551], [1.132, 8.344, 3.686], [2.604, 10.178, 1.56]], "Hf": [[4.784, 1.43, 2.937], [3.241, 6.265, 8.924], [6.04, 7.246, 9.273], [8.783, 1.498, 7.405], [1.075, 3.517, 8.326], [2.664, 5.693, 5.705], [7.954, 2.144, 0.09], [8.693, 4.18, 5.595], [0.9, 8.914, 7.311], [1.294, 4.97, 0.992]], "O": [[5.312, 5.305, 3.366], [4.843, 7.846, 2.504], [4.49, 6.722, 0.066], [9.96, 8.101, 6.069], [3.565, 9.213, 0.463], [4.272, 4.415, 6.014], [7.908, 9.583, 5.409], [10.171, 7.846, 8.772], [3.832, 1.262, 0.8], [6.269, 1.174, 10.176], [1.144, 0.825, 1.2], [5.439, 9.235, 5.885], [9.504, 1.21, 9.485], [10.106, 0.057, 6.792], [0.58, 4.692, 5.466], [9.047, 5.919, 4.368], [2.894, 5.867, 1.997], [9.815, 8.385, 3.412], [4.971, 2.75, 7.629], [1.361, 6.888, 4.607], [2.756, 4.355, 4.11], [4.059, 7.152, 5.283], [1.84, 6.97, 10.338], [7.714, 8.674, 2.352], [7.548, 6.057, 2.138], [6.49, 1.132, 4.072], [1.226, 2.068, 4.266], [2.296, 7.37, 7.18], [5.24, 3.26, 2.255], [10.065, 6.306, 1.0], [8.336, 1.077, 1.763], [5.496, 10.386, 1.929], [6.832, 0.716, 7.168], [5.166, 5.468, 8.487], [2.327, 1.953, 6.807], [7.949, 6.34, 9.649], [10.038, 9.281, 0.697], [9.449, 5.752, 6.981], [2.647, 3.222, 1.773], [7.879, 3.524, 3.619], [0.176, 4.134, 9.963], [2.835, 4.416, 10.026], [7.311, 7.643, 7.573], [0.414, 3.713, 2.476], [7.695, 3.958, 0.9], [1.405, 10.049, 8.969], [4.047, 1.52, 4.978], [7.043, 4.583, 6.402], [2.262, 4.934, 7.585], [6.154, 8.888, 10.412], [9.908, 3.14, 7.29], [2.056, 8.555, 2.239], [2.107, 2.03, 9.29], [2.79, 9.918, 6.722], [2.823, 0.651, 3.078], [9.432, 0.405, 3.725], [1.185, 9.728, 4.821], [4.409, 0.448, 8.746], [7.481, 2.621, 8.6], [4.498, 7.899, 8.149], [8.538, 2.101, 5.485], [6.842, 7.279, 4.531]]}}, "structure_relaxed_by_dft": {"cubic_cell_side_angstrom": 10.439, "positions_angstrom": {"Al": [[5.909, 1.516, 8.446], [5.226, 6.924, 3.95], [8.27, 7.19, 3.345], [6.744, 4.417, 2.568], [9.069, 9.822, 2.245], [1.089, 3.795, 4.113], [0.193, 7.696, 0.046], [3.401, 7.52, 1.311], [2.735, 0.679, 8.179], [8.434, 5.564, 0.704], [3.849, 4.5, 2.69], [6.957, 8.245, 5.973], [3.847, 2.704, 6.253], [6.117, 8.781, 1.737], [5.579, 4.379, 7.233], [1.439, 1.997, 2.486], [10.254, 6.424, 5.506], [3.927, 8.494, 6.578], [3.128, 2.706, 0.119], [4.909, 10.39, 0.032], [8.181, 1.726, 3.664], [0.294, 0.227, 10.196], [9.68, 9.717, 5.092], [2.285, 0.747, 5.049], [8.804, 6.856, 8.124], [6.458, 0.223, 5.543], [1.13, 8.323, 3.685], [2.606, 10.163, 1.564]], "Hf": [[4.774, 1.429, 2.931], [3.239, 6.271, 8.923], [6.033, 7.245, 9.257], [8.768, 1.483, 7.395], [1.084, 3.495, 8.291], [2.665, 5.686, 5.704], [7.957, 2.152, 0.077], [8.688, 4.173, 5.593], [0.894, 8.906, 7.297], [1.298, 4.948, 0.987]], "O": [[5.308, 5.295, 3.374], [4.843, 7.832, 2.501], [4.491, 6.721, 0.07], [9.934, 8.091, 6.065], [3.556, 9.202, 0.458], [4.263, 4.412, 6.016], [7.901, 9.602, 5.404], [10.162, 7.839, 8.763], [3.827, 1.257, 0.816], [6.268, 1.174, 10.176], [1.141, 0.816, 1.204], [5.429, 9.239, 5.874], [9.496, 1.203, 9.462], [10.104, 0.064, 6.773], [0.58, 4.677, 5.476], [9.038, 5.908, 4.359], [2.893, 5.861, 1.991], [9.803, 8.378, 3.419], [4.964, 2.752, 7.631], [1.351, 6.866, 4.603], [2.752, 4.345, 4.104], [4.054, 7.152, 5.275], [1.834, 6.955, 10.333], [7.717, 8.663, 2.334], [7.533, 6.057, 2.139], [6.484, 1.146, 4.059], [1.241, 2.058, 4.274], [2.302, 7.381, 7.162], [5.233, 3.26, 2.236], [10.052, 6.287, 0.996], [8.326, 1.072, 1.747], [5.483, 10.363, 1.943], [6.818, 0.709, 7.172], [5.154, 5.471, 8.482], [2.32, 1.98, 6.826], [7.941, 6.334, 9.634], [10.037, 9.27, 0.691], [9.437, 5.742, 6.983], [2.636, 3.22, 1.763], [7.879, 3.521, 3.606], [0.196, 4.099, 9.952], [2.854, 4.406, 10.009], [7.306, 7.652, 7.564], [0.412, 3.685, 2.481], [7.679, 3.96, 0.896], [1.403, 10.035, 8.953], [4.048, 1.505, 4.988], [7.027, 4.582, 6.383], [2.243, 4.953, 7.586], [6.147, 8.888, 10.399], [9.882, 3.135, 7.285], [2.063, 8.54, 2.246], [2.098, 2.015, 9.302], [2.791, 9.934, 6.704], [2.823, 0.636, 3.087], [9.438, 0.409, 3.707], [1.188, 9.7, 4.824], [4.403, 0.454, 8.747], [7.469, 2.629, 8.589], [4.496, 7.901, 8.136], [8.527, 2.093, 5.474], [6.841, 7.292, 4.525]]}}, "run_times": ["melt and quench on the learned potential PET-MAD-S 1.6 (with VASP's single points, to correct its pressure), 6 runs (97 to 100 atoms): 5,153 to 7,030 s each on 4 vCPUs (AMD EPYC).", "r²SCAN+rVV10 relaxation in VASP, 6 runs (97 to 100 atoms): 212 to 394 s each on 16 vCPUs (AMD EPYC, Intel Xeon).", "r²SCAN response to a field in VASP, 4 runs (100 atoms): 633 to 952 s each on 16 vCPUs (AMD EPYC, Intel Xeon).", "r²SCAN+rVV10 force constants in VASP, 4 runs (100 atoms): 414 to 661 s each on 16 vCPUs (AMD EPYC, Intel Xeon).", "r²SCAN+rVV10 elastic constants in VASP, 6 runs (97 to 100 atoms): 595 to 1,311 s each on 16 vCPUs (AMD EPYC).", "HSE06 levels in VASP, 4 runs (100 atoms): 147 to 267 s each on 16 vCPUs (AMD EPYC, Intel Xeon).", "r²SCAN optical spectrum in VASP, 4 runs (100 atoms): 359 to 614 s each on 16 vCPUs (AMD EPYC, Intel Xeon)."]}